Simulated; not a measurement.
{"formula": "Rb3Mg2SnBr9", "space_group": "P-3m1", "property": "spin–orbit splittings at the band edges", "method": {"name": "r²SCAN with spin–orbit coupling", "program": "dft", "known_error": "In our tests on 11 semiconductors with no atom heavier than tellurium, r²SCAN's split-off energies were typically 5% under the measured ones (in Carrier and Wei, arXiv:cond-mat/0403409), while its gaps are usually too narrow, and its spin splittings have had only one test against measurement (Sakano et al., arXiv:1205.3005)."}, "notes": ["The bands, and so the gap, were made self-consistent with spin–orbit coupling, with no atom moved.", "The crystal has an inversion, which with time reversal keeps every level twofold, so no band's spins are split.", "The remaining notes are on the crystal's structure and ground state.", "The gap of a halide in r²SCAN+rVV10 is typically 25 to 35% too narrow, by our tests."], "structure": {"cell": {"a": 7.687, "c": 9.498}, "sites": [["Rb", "1a", 0, 0, 0], ["Rb", "2d", "1/3", "2/3", 0.3289], ["Mg", "2d", "1/3", "2/3", 0.8453], ["Sn", "1b", 0, 0, 0.5], ["Br", "3e", 0.5, 0, 0], ["Br", "6i", 0.1737, 0.8263, 0.6805]], "relaxed_in": "r²SCAN+rVV10", "starting_structure": "a calculated one from the Alexandria database"}, "values": {"r²SCAN_gap_without_the_coupling_eV": 2.8, "r²SCAN_gap_with_the_coupling_eV": 2.75, "valence_top_at": "H", "conduction_bottom_at": "A", "valence_spin_splitting_meV": 0, "valence_spin_splitting_coefficient_α_eV_Å": 0, "conduction_spin_splitting_meV": 0, "conduction_spin_splitting_coefficient_α_eV_Å": 0}, "ground_state": {"method": "r²SCAN+rVV10", "program": "dft", "energy_above_hull_meV_per_atom": 44, "magnetic_order": "none"}, "notes_on_the_results": {"notes": ["Without the coupling, neither edge is a threefold level that lies clear of the other bands, so no split-off energy is given."]}, "run_times": {"this_property": ["r²SCAN single point, 2 runs (15 atoms): 13 s (18 k-points) and 25 s (100 k-points) on 4 vCPUs (Intel Xeon).", "r²SCAN single point with band energies, 2 runs (15 atoms, 18 k-points): 20 s (bands at 11 k-points) and 28 s (bands at 25 k-points) on 4 vCPUs (Intel Xeon).", "r²SCAN+SOC single point with band energies (15 atoms, 18 k-points, with a search for the band edges over many further k-points): 14 s on 16 vCPUs (Intel Xeon).", "Together these used 9.5 vCPU-minutes."]}}